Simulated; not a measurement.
{"formula": "Ti8VGa2", "space_group": "Immm", "property": "magnetic ground state among collinear orders", "method": {"name": "r²SCAN", "program": "dft", "known_error": "On metals of V to Ni other than oxides and halides in our tests, it told rightly whether a magnet has a net moment or is an antiferromagnet in 82 of 96, made strong magnets' net moments 14% too large on average, and gave moments to 13 of 22 that have no magnetic order. Its competing phases and elements may have used any of our builds. Put on one zero, their energies agreed within 0.13 meV per atom in nine of ten, but about one magnetic run in fifty ended in another state."}, "notes": ["The moments are spins alone, and a site's is that within a sphere whose radius is about 0.4 of its atom's shortest bond.", "A label such as Ti1 counts that element's sites, in the structure's order.", "Plain r²SCAN's moments in the antiferromagnetic metals that we tested were about right where the measured ones are large, but 1 to 2 μB too high where those are about 2 μB or less. Plain r²SCAN also gives moments, small or large, to many metals that have no magnetic order."], "caution": "Some of these results are doubtful; see the notes after them.", "values": {"magnetic_order": "antiferromagnetic", "kind_of_order_is_decided_in_this_method": false, "net_moment_μB_per_formula_unit": 0.0, "site_moments_μB": {"Ti1": [0.57, -0.57], "Ti2": [0.78, -0.78], "Ti3": [0.06, -0.06], "V": [1.35, -1.35]}, "list_of_orders": [{"order": "the ground state's order (spins opposed in none of the Ti1–Ti2 pairs at 2.73 Å, none of the Ti1–Ti1 pairs at 2.84 Å, all of the Ti1–V pairs at 2.86 Å, all of the Ti2–V pairs at 3.15 Å, all of the Ti2–Ti2 pairs at 4.38 Å and none of the Ti2–V pairs at 5.22 Å)", "energy_meV_per_magnetic_atom": -1.2}, {"order": "spins opposed in none of the Ti1–Ti2 pairs at 2.73 Å, none of the Ti1–Ti1 pairs at 2.84 Å, all of the Ti1–V pairs at 2.86 Å, all of the Ti2–V pairs at 3.15 Å, none of the Ti2–Ti2 pairs at 4.38 Å and all of the Ti2–V pairs at 5.22 Å", "energy_meV_per_magnetic_atom": 0}, {"order": "spins opposed in none of the Ti1–Ti2 pairs at 2.73 Å, all of the Ti1–Ti1 pairs at 2.84 Å, all of the Ti1–V pairs at 2.86 Å, all of the Ti2–V pairs at 3.15 Å, half of the Ti2–Ti2 pairs at 4.38 Å and half of the Ti2–V pairs at 5.22 Å", "energy_meV_per_magnetic_atom": 1.5}, {"order": "spins opposed in all of the Ti1–Ti2 pairs at 2.73 Å, none of the Ti1–Ti1 pairs at 2.84 Å, all of the Ti1–V pairs at 2.86 Å, none of the Ti2–V pairs at 3.15 Å, all of the Ti2–Ti2 pairs at 4.38 Å and all of the Ti2–V pairs at 5.22 Å (0.2 to 0.8 μB on Ti and 1.0 μB on V)", "energy_meV_per_magnetic_atom": 40}]}, "structure": {"cell": {"a": 4.617, "b": 6.168, "c": 12.779}, "sites": [["Ti", "4g", 0, 0.2707, 0], ["Ti", "4i", 0, 0, 0.1697], ["Ti", "8l", 0, 0.2179, 0.3657], ["V", "2b", 0, 0.5, 0.5], ["Ga", "4j", 0.5, 0, 0.3091]], "relaxed_in": "r²SCAN", "starting_structure": "a calculated one from the Alexandria database"}, "ground_state": {"method": "r²SCAN", "program": "dft", "energy_above_hull_meV_per_atom": 74}, "notes_on_the_results": {"notes": ["By their coarse meshes of k-points, the list's energies can be several meV off.", "The magnetic order is undecided, since the lowest states are too close to rank with confidence. One of them has a net moment of 2.2 μB per formula unit, and the values are for another. Spins are opposed in all of the Ti2–V pairs at 3.17 Å and in none of the Ti2–Ti2 pairs at 4.34 Å. The spins form alternating (100) layers, 2.3 Å apart.", "This is the lowest state found from 21 collinear starts. The list's distances and energies, per magnetic atom, are from rougher runs with fewer k-points, on the structure relaxed from parallel spins. With the two compared states relaxed and with the full k-points, this state lies 2.1 meV per magnetic atom below the state that parallel spins led to. Some spins of a parallel start turned over by themselves, so there is no relaxed parallel state to compare with. One of the rougher runs did end with its spins parallel (0.4 μB on only half of the Ti and 0.8 μB on V), at +62 on the list's scale. The list leaves out further states, from +42 up. The atoms that count as magnetic here are 1/4 of the Ti and all of the V."]}}